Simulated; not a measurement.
{"formula": "Sc0.923Al0.077N", "space_group": "Fm-3m", "property": "random alloy", "of": {"alloy": "Sc1-xAlxN", "x": 0.077}, "method": {"name": "r²SCAN on a special quasirandom cell of 130 atoms, at 0 K and without the entropy of mixing; the gap is HSE06's without spin–orbit coupling, self-consistent on one k-point, plus what a dense mesh adds in the end members, and with degenerate band edges averaged", "program": "The DFT code, and icet 4.0 for the arrangement", "known_error": "In our tests on 150 semiconductors to which it gave 1 to 4 eV, HSE06 missed the measured gap by 0.3 eV on average, and was up to about 1 eV too narrow in ionic ones; in 15 alloys, mostly of tetrahedral semiconductors, its bowing was 0.2 eV off on average."}, "notes": ["In our tests two codes' mixing energies differed by up to 1.3 meV per atom, which here would be 0.04 eV in the interaction parameter.", "The distances are means over each shared site's 6 nearest atoms.", "The formation energy is relative to hcp Sc (ferromagnetic in r²SCAN, unlike the real metal; the moments lower it by about 40 meV per atom), fcc Al and N₂ molecules.", "Our list of phases has no other structure of this formula, so none was compared."], "values": {"band_gap_eV": 1.06, "band_gap_with_spin_orbit_eV": 1.05, "gap_type": "indirect", "valence_top_at": "Γ", "conduction_bottom_at": "X", "least_direct_gap_at_the_points_calculated_eV": 2.21, "bowing_at_this_x_eV": 3.58, "end_members_gaps_in_this_structure_eV": {"ScN": 0.92, "AlN": 6.08}, "mixing_energy_meV_per_atom": 35.3, "interaction_parameter_eV_per_shared_site": 0.993, "formation_energy_eV_per_atom": -2.089, "density_g_per_cm3": 4.28, "volume_Å3_per_atom": 11.16, "volume_above_vegards_law_percent": 0.5, "mean_nearest_neighbour_distances_Å": {"Sc–N": 2.24, "Al–N": 2.17}}, "structure": {"cell": {"a": 4.47}, "sites": [[{"Sc": 0.923, "Al": 0.077}, "4a", 0, 0, 0], ["N", "4b", 0.5, 0.5, 0.5]], "relaxed_in": "r²SCAN", "starting_structure": "one between the relaxed ScN and AlN, both begun in the structure of ScN, which is a measured one from the Crystallography Open Database"}, "ground_state": {"method": "r²SCAN", "program": "dft", "energy_above_hull_meV_per_atom": 48}, "notes_on_the_results": {"notes": ["Among measured and predicted phases the hull is of ScN (Fm-3m) and AlN (P6_3mc), and lies 13 meV per atom below the end members in this structure, from which the mixing energy is taken.", "The structure is the supercell's average, in ScN's symmetry, and the atoms lie up to 0.13 Å from its sites. A learned potential took the relaxation's first steps, and DFT finished it."]}, "run_times": {"this_property": ["r²SCAN single point, 10 runs (2 atoms): from 2 s (7×7×7 k-mesh, spin-polarised) to 6 s (520 k-points) on 4 vCPUs (AMD EPYC), summing to 30 s.", "r²SCAN relaxation, 4 runs (2 atoms): from 2 s (9×9×9 k-mesh, 4 steps) to 6 s (8×8×8 k-mesh, 7 steps) on 4 vCPUs (AMD EPYC), summing to 16 s.", "r²SCAN relaxation (130 atoms, 2×2×2 k-mesh, 5 steps): 86 s on 16 vCPUs (AMD EPYC).", "r²SCAN single point with band energies, 6 runs (2 atoms): from 2 s (10×10×10 k-mesh, bands at 12 k-points) to 5 s (65 k-points, bands at 2 k-points) on 4 vCPUs (AMD EPYC), summing to 22 s.", "r²SCAN single point with band energies (130 atoms, 1 k-point, bands at 4 k-points): 33 s on 16 vCPUs (AMD EPYC).", "The learned potential PET-MAD, first guess at the structure, which DFT may not use (2 atoms): 17 s on 4 vCPUs (AMD EPYC).", "The learned potential PET-MAD, relaxations of the shaken end members, with the choice of their supercell (130 atoms): 34 s on 4 vCPUs (Intel Xeon).", "HSE06 single point with band energies, 4 runs (2 atoms, bands at 2 k-points): from 5 s (65 k-points) to 10 s (9×9×9 k-mesh) on 16 vCPUs (AMD EPYC), summing to 26 s.", "icet and the learned potential PET-MAD, search for a special quasirandom structure, and its relaxation to start DFT from (130 atoms): 33 s on 4 vCPUs (Intel Xeon).", "r²SCAN+SOC single point with band energies, 2 runs (2 atoms, 65 k-points, bands at 2 k-points): 4 to 6 s each on 4 vCPUs (AMD EPYC).", "HSE06 single point with unfolded bands (130 atoms, 1 k-point, bands at 2 k-points): 19 min on 16 vCPUs (AMD EPYC).", "Together these used 5.9 vCPU-hours.", "Its runs, timed or not, include those on its pure end members."]}}